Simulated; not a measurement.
{"formula": "Cs2Li2P2Se6", "space_group": "C2/m", "property": "refractive index and optical absorption", "method": {"name": "r²SCAN+rVV10 by independent particles, moved to HSE06's gap, without excitons, local fields, phonons or spin–orbit coupling", "program": "dft", "known_error": "In our tests on 54 crystals with direct gaps over 1.2 eV, it missed the refractive index measured below the gap by 3% on average, while Abbe numbers were about a quarter too high, and absorption near the edge was often only half the measured."}, "notes": ["Local fields, which are strong in a molecule or a molecular ion, would lower the index most along its bonds, and can halve the birefringence.", "The onsets share the error of HSE06's gap. In our tests on 150 semiconductors to which it gave 1 to 4 eV, HSE06 missed the measured gap by 0.3 eV on average, and was up to about 1 eV too narrow in ionic ones.", "The remaining notes are on the crystal's structure and ground state.", "The gap in r²SCAN+rVV10 is typically 20 to 30% too narrow, by our tests."], "values": {"refractive_index_at_long_wavelengths": 2.16, "electronic_permittivity": 4.66, "refractive_index_at_589_nm": 2.28, "refractive_index_at_589_nm_by_polarisation": {"nearly perpendicular to the ab plane": 2.16, "at 10° from a": 2.28, "along b": 2.39}, "birefringence_at_long_wavelengths": 0.181, "birefringence_at_589_nm": 0.224, "abbe_number": null, "onset_of_direct_absorption_at_1_per_μm_eV": 2.95, "onset_above_band_gap_eV": 0.55, "onset_of_direct_absorption_at_10_per_μm_eV": 3.69, "direct_absorption_at_589_nm_per_μm": 0, "efficiency_of_an_ideal_solar_cell_0.5_μm_thick_by_direct_absorption_percent": 6.8}, "structure": {"cell": {"a": 13.009, "b": 7.549, "c": 7.357, "beta": 99.39}, "sites": [["Cs", "4i", 0.1587, 0, 0.3357], ["Li", "4g", 0, 0.3132, 0], ["P", "4i", 0.4804, 0, 0.3435], ["Se", "4i", 0.372, 0, 0.7644], ["Se", "8j", 0.1046, 0.2546, 0.7372]], "relaxed_in": "r²SCAN+rVV10", "starting_structure": "a calculated one from the Alexandria database"}, "ground_state": {"method": "r²SCAN+rVV10", "program": "dft", "energy_above_hull_meV_per_atom": 23, "magnetic_order": "none"}, "notes_on_the_results": {"notes": ["Every transition is moved up by 0.65 eV, which makes the least direct gap 2.45 eV, as in HSE06. The band gap in HSE06 is 2.40 eV, and without phonons nothing is absorbed between the two.", "The transition across r²SCAN+rVV10's least direct gap, at Γ, is weak: its Kane energy 2|p|²/m is 0.05 eV, as a mean over polarisations. The first transition at that point whose mean Kane energy is 1 eV or more lies 1.22 eV higher.", "Direct absorption that is under 1 per μm, but can still matter in a thick piece, begins at the least direct gap of 2.45 eV.", "Some polarisation reaches 1 per μm at 2.54 eV, and at 3.42 eV all of them do, a spread of 0.87 eV. The first polarisation lies along b and the last at 28° from c, 90° apart.", "Up to 9 eV, the mean ε₂, smoothed by 0.1 eV, has peaks of 4.8 at 4.9 eV and 6.7 at 7.9 eV.", "The mean index rises by 0.1107 from 656 to 486 nm, for an Abbe number of 11.5, which doesn't count, since the crystal absorbs at or near those wavelengths.", "Sunlight (AM1.5G) offers 7.6 mA/cm² above the band gap of 2.40 eV, of which a film 500 nm thick on a mirror, with no reflection at its front, absorbs 3.5 by direct transitions. With only the radiative loss of a perfect absorber with that gap, a film's efficiency would be 6.8%."]}, "run_times": {"this_property": ["HSE06 single point with band energies (12 atoms, 3×3×3 k-mesh, bands at 5 k-points): 21 s on 16 vCPUs (AMD EPYC).", "r²SCAN+rVV10 single point with independent-particle optics (12 atoms, 48 k-points, 128 bands, k·p interpolation between the k-points): 64 s on 4 vCPUs (Intel Xeon).", "r²SCAN+rVV10 single point with independent-particle optics (12 atoms, 48 k-points, 1 k-point for the optics, 23 empty bands): 23 s on 4 vCPUs (AMD EPYC).", "Together these used 11 vCPU-minutes."]}}